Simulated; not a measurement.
{"formula": "V2WRu5", "space_group": "Pbam", "property": "orbital make-up of the electronic states", "method": {"name": "r²SCAN, with Löwdin's projections of the states", "program": "our DFT code", "known_error": "In our tests on 61 crystals, our DFT code and VASP agreed within 0.05 eV on a centre and 1 point on a share nine times in ten, but another choice of orbitals often changes a share by 10 to 60% of itself, and typically moves a centre by 0.1 eV, or by 0.3 for an early metal's d and 0.7 for a metal's p."}, "notes": ["Our DFT code projects the states on free atoms' orbitals, made orthogonal by Löwdin's method, and our own script averages over energy, so counts and shares are approximate.", "A shell's centre is the mean energy of the middle 80% of its filled states, over all its element's atoms, and its marks are the means around their 10% and 90% points. Its count includes its share of the bonds, so a formally empty shell has one too.", "Energies are from the Fermi level, and states are counted down to −12 eV, or −17 for V 3d and W 5d. A shell may have gaps between its marks, so its centre is a mean and needn't be a level. Weight in a distant band can pull a mark far out, and the centre too.", "Densities of states are of both spins, and are converged to about 5%, except beside narrow peaks and in dips. Those at the Fermi level are averaged over about 0.1 eV, so beside a steep edge they take in its tail.", "The rest of the states lies in shells that aren't named, such as most elements' outer s, or in no orbital, as between the atoms. Most metals' empty p shells aren't projected on, so their neighbours' counts and shares take in part of that weight.", "These states are calculated without spin–orbit coupling, which would split W 5d."], "structure": {"cell": {"a": 5.262, "b": 10.244, "c": 4.158}, "sites": [["V", "4g", 0.1538, 0.3553, 0], ["W", "2b", 0, 0, 0.5], ["Ru", "2d", 0, 0.5, 0.5], ["Ru", "4g", 0.1852, 0.1094, 0], ["Ru", "4h", 0.1343, 0.7687, 0.5]], "relaxed_in": "r²SCAN", "starting_structure": "a calculated one from the Alexandria database"}, "values": {"filled_shells": {"V 3d": {"electrons_per_atom": 3.7, "centre_eV": -2.66, "lower_mark_eV": -5.0, "upper_mark_eV": -0.8}, "W 5d": {"electrons_per_atom": 4.7, "centre_eV": -4.1, "lower_mark_eV": -5.7, "upper_mark_eV": -1.6}, "Ru 4d": {"electrons_per_atom": 7.3, "centre_eV": -3.25, "lower_mark_eV": -5.4, "upper_mark_eV": -1.1}}, "states_at_the_fermi_level_per_eV_per_atom": 0.46, "mean_states_per_eV_per_atom_in_ranges_from_the_fermi_level": {"−1.5 to 0 eV": 0.79, "−0.3 to 0 eV": 0.4, "0 to 0.3 eV": 0.56, "0 to 1.5 eV": 1.39}, "shares_at_the_fermi_level_percent": {"Ru 4d": 62, "V 3d": 23, "W 5d": 6, "the rest": 9}, "states_at_the_fermi_level_per_eV_per_atom_of_its_element": {"V 3d": 0.42, "W 5d": 0.22, "Ru 4d": 0.45}}, "ground_state": {"method": "r²SCAN", "program": "our DFT code", "energy_above_hull_meV_per_atom": 60, "magnetic_order": "none"}, "notes_on_the_results": {"notes": ["Within 1.5 eV of the Fermi level the density of states, per eV and atom and averaged over about 0.1 eV, is highest (1.83) at +1.00 eV. Within 1.5 eV of the Fermi level it is lowest (0.36) at −0.20 eV."]}, "run_times": {"this_property": ["Our DFT code, r²SCAN single point with density of states (16 atoms, 252 k-points, 1,456-point k-mesh for the density of states): 1.8 min on 16 vCPUs (Intel Xeon)."]}}